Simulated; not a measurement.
{"formula": "Tl3Mn2GeCl9", "space_group": "P-3m1", "property": "refractive index and optical absorption", "method": {"name": "r²SCAN+U+rVV10 by independent particles, moved to HSE06's gap, without excitons, local fields, phonons or spin–orbit coupling", "program": "dft", "known_error": "We have no test on magnets, and in our tests on 54 other crystals with direct gaps over 1.2 eV, it missed the refractive index measured below the gap by 3% on average."}, "notes": ["In a magnet one shift for all transitions is crude, and those within an ion's own shell, which colour many such crystals, are missing. If p, d or f levels of Tl form a band edge, spin–orbit coupling mixes them, which can brighten a weak or forbidden transition, though not one that parity forbids.", "Spin–orbit coupling, which is left out, narrows the band gap by an estimated 0.34 eV, and may move the onsets by as much.", "The onsets share the error of HSE06's gap. In our tests on 44 magnetic insulators of 3d metals, HSE06 missed the measured gap, mostly an edge of absorption, by 0.7 eV on average, and was usually too wide.", "The remaining notes are on the crystal's structure and ground state.", "In our tests on five chlorides and bromides, the gap in r²SCAN with a U was up to 1.5 eV too narrow.", "With spin–orbit coupling a gap in r²SCAN+U+rVV10 is usually too narrow, so it needn't be nearer the real one than the gap without.", "r²SCAN+U+rVV10 can choose the wrong magnetic order, or give one to a crystal that really has none."], "structure": {"cell": {"a": 7.139, "c": 8.756}, "sites": [["Tl", "1a", 0, 0, 0], ["Tl", "2d", "1/3", "2/3", 0.3343], ["Mn", "2d", "1/3", "2/3", 0.8394], ["Ge", "1b", 0, 0, 0.5], ["Cl", "3e", 0.5, 0, 0], ["Cl", "6i", 0.1702, 0.8298, 0.6724]], "relaxed_in": "r²SCAN+U+rVV10 (U = 1.7 eV on Mn)", "starting_structure": "a calculated one from the Alexandria database"}, "values": {"refractive_index_at_long_wavelengths": 2.07, "electronic_permittivity": 4.27, "refractive_index_at_589_nm": 2.14, "birefringence_at_long_wavelengths": 0.001, "birefringence_at_589_nm": 0.003, "abbe_number": 19, "onset_of_direct_absorption_at_1_per_μm_eV": 4.04, "onset_above_band_gap_eV": 0.33, "onset_of_direct_absorption_at_10_per_μm_eV": 4.1, "direct_absorption_at_589_nm_per_μm": 0, "efficiency_of_an_ideal_solar_cell_0.5_μm_thick_by_direct_absorption_percent": 0.0}, "ground_state": {"method": "r²SCAN+U+rVV10", "program": "dft", "energy_above_hull_meV_per_atom": 40, "magnetic_order": "antiferromagnetic"}, "notes_on_the_results": {"notes": ["Every transition is moved up by 0.60 eV, which makes the least direct gap 3.86 eV, as in HSE06. The band gap in HSE06 is 3.71 eV, and without phonons nothing is absorbed between the two.", "The transition across r²SCAN+U+rVV10's least direct gap, at L, is forbidden or nearly so: its Kane energy 2|p|²/m is under 0.01 eV. The first transition at that point whose mean Kane energy is 1 eV or more lies 0.79 eV higher.", "The polarisations' onsets lie close together: their spread, from where one reaches 1 per μm to where all do, is 0.04 eV.", "Up to 11 eV, the mean ε₂, smoothed by 0.1 eV, has peaks of 2.0 at 4.2 eV, 3.6 at 5.0 eV and 8.1 at 6.8 eV."]}, "run_times": {"this_property": ["HSE06 single point with band energies (15 atoms, 18 k-points, bands at 3 k-points, spin-polarised): 1.9 min on 16 vCPUs (Intel Xeon).", "r²SCAN+U+rVV10 single point with independent-particle optics (15 atoms, 135 k-points, 153 bands, k·p interpolation between the k-points, spin-polarised): 2.6 min on 16 vCPUs (Intel Xeon).", "r²SCAN+U+rVV10 single point with independent-particle optics (15 atoms, 135 k-points, 1 k-point for the optics, 41 empty bands, spin-polarised): 65 s on 16 vCPUs (Intel Xeon).", "Together these used 89 vCPU-minutes."]}}